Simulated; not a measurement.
{"formula": "SnGeS2", "space_group": "Pm", "property": "effective masses", "method": {"name": "r²SCAN+rVV10 without spin–orbit coupling or phonons, as the bare bands' conductivity masses, averaged over each edge's carriers at 300 K", "program": "The DFT code and BoltzTraP2 26.3.1"}, "notes": ["The layers lie in the bc plane.", "A carrier's mass is the harmonic mean over directions.", "The distance to the next band is the least at one k-point, among the states within 0.1 eV of the edge.", "Coordinates of k are in the reciprocal axes of the conventional cell."], "caution": "Some of these results are doubtful; see the notes after them.", "structure": {"cell": {"a": 4.639, "b": 3.766, "c": 5.679, "beta": 110.28}, "sites": [["Sn", "1a", 0, 0, 0], ["Ge", "1b", 0.4666, 0.5, 0.6501], ["S", "1a", 0.1132, 0, 0.496], ["S", "1b", 0.4025, 0.5, 0.0628]], "relaxed_in": "r²SCAN+rVV10", "starting_structure": "a calculated one from the Alexandria database"}, "values": {"electron_mass_mₑ": 0.32, "electron_masses_by_direction_mₑ": {"at 5° from the normal to the bc plane": 0.22, "along b": 0.33, "at 5° from c": 0.62}, "electron_mass_within_layers_mₑ": 0.43, "electron_density_of_states_mass_mₑ": 0.35, "effective_density_of_conduction_states_at_300_K_per_cm3": 5.1e+18, "conduction_bottom_at": "zone-boundary point k = (0, 0.5, 0)", "distance_to_the_next_conduction_band_eV": 0.84, "hole_mass_mₑ": 0.36, "hole_masses_by_direction_mₑ": {"at 8° from a": 0.23, "along b": 0.44, "at 8° from the normal to the ab plane": 0.63}, "hole_mass_within_layers_mₑ": 0.44, "hole_density_of_states_mass_mₑ": 0.61, "effective_density_of_valence_states_at_300_K_per_cm3": 1.2e+19, "valence_top_at": "near k = (0.4, 0, −0.62)", "distance_to_the_next_valence_band_eV": 1.38}, "ground_state": {"method": "r²SCAN+rVV10", "program": "dft", "energy_above_hull_meV_per_atom": 53, "magnetic_order": "none"}, "notes_on_the_results": {"notes": ["The gap of these bands, 0.20 eV, is well under HSE06's with spin–orbit coupling, 0.43, so a light band's mass is probably too light.", "The remaining notes are on the crystal's structure and ground state.", "Another structure of this formula, one from OQMD in space group Pmc2_1, lies 32 meV per atom below the crystal.", "In r²SCAN+rVV10, a gap as narrow as this crystal's is often half the real one, or less."], "on_the_method": {"known_error": "These bands' gap is far from HSE06's, which our tests don't cover, and a light band's mass can then be off by a factor of two or more."}}, "run_times": {"this_property": ["r²SCAN+rVV10 single point with band energies, 6 runs (4 atoms, 240 k-points): from 8 s (bands at 1 k-point) to 16 s (bands at 320 k-points) on 4 vCPUs (AMD EPYC), summing to 77 s.", "BoltzTraP2, band interpolation and Boltzmann transport (4 atoms, 2 bands, 674 irreducible k-points): 11 s on 4 vCPUs (AMD EPYC).", "Together these used 5.9 vCPU-minutes."]}}